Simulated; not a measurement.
{"formula": "BaSr2O3", "space_group": "Immm", "property": "point defect", "of": {"defect": "interstitial Sr"}, "method": {"name": "r²SCAN supercell at one k-point, searched from several starting structures in PBEsol, relaxed in VASP, given its energies by single points in our DFT code, corrected for its size, and set against HSE06's band edges", "program": "VASP 6.6.1 for the supercells' structures, with our DFT code for their energies, our DFT code for the band edges and the permittivity, and pydefect 0.10.1 for the correction", "known_error": "This sort of defect wasn't checked systematically, but donors' levels deeper than 0.1 eV were 0.4 eV from measured ones on average, and anion vacancies' 0.6 eV; formation energies were 0.5 eV off for Schottky and Frenkel pairs, nearly all in halides, and a like calculation of neutral oxygen vacancies was 0.8 eV off. All those tests but the oxygen vacancies' had VASP's energies for the supercells, and not our DFT code's. The cells weren't relaxed again in our DFT code, which would usually change the energies only slightly."}, "notes": ["Charges from +2 to 0 were calculated, in a supercell of 54 atoms whose images lie 11.2 Å apart. There, at one mean-value k-point, away from Γ, VASP relaxed seven defect structures with PBEsol, and then, with r²SCAN, the best at each charge that the defect held. A relaxation stops, often at its first step in the second functional, once it is predicted to gain under 4 meV more in the first or 8 meV in the second, and that gain is counted. One that runs out of steps may have up to 50 meV left. The size correction (after Kumagai and Oba) uses a static permittivity of 24 to 33 by axis.", "Only its likeliest places were calculated, so a lower one may have been missed. Only the nearest neighbours are listed, so longer bonds may be left out. HSE06 often makes so wide a gap too narrow, by a few tenths of an eV or, in the widest, by over 2 eV, so levels may lie further from one edge or both than is given, and one just inside the true gap may be missed. The edges' error also passes into the formation energies of charged states, and of those with a shallow or localised carrier.", "The remaining notes are on the crystal's structure and ground state.", "The gap in r²SCAN is typically 20 to 30% too narrow, by our tests."], "caution": "Some of these results are doubtful; see the notes after them.", "structure": {"cell": {"a": 3.726, "b": 5.301, "c": 11.267}, "sites": [["Ba", "2a", 0, 0, 0], ["Sr", "4i", 0, 0, 0.3316], ["O", "2d", 0.5, 0, 0.5], ["O", "4j", 0.5, 0, 0.1783]], "relaxed_in": "r²SCAN", "starting_structure": "a calculated one from the Alexandria database"}, "values": {"host_band_gap_eV": 3.92, "stable_charges": [2, 1], "further_charges_may_be_stable": true, "transition_levels": [{"charges": "+2/+1", "above_valence_band_eV": null, "below_conduction_band_eV": null}], "formation_energy_with_fermi_level_at_valence_band_top_eV": {"+2": -1.15, "+1": null}, "formation_energy_with_fermi_level_in_mid_gap_eV": 2.77, "growth_for_these_energies": {"favours_the_defect": "most", "chemical_potentials_from_elements_at_0_K_eV": {"Sr": -0.49}, "in_equilibrium_with": ["the phases into which the crystal would decompose, in its place", "solid BaO from the Materials Project", "solid SrO from the Materials Project", "solid Ba₂O from our own calculations"]}, "opposite_growth": {"chemical_potentials_from_elements_at_0_K_eV": {"Sr": -4.85}, "in_equilibrium_with": ["the phases into which the crystal would decompose, in its place", "O₂ gas at 1000 K and 1 bar", "solid SrO from the Materials Project"], "adds_to_formation_energy_eV": 4.36}}, "ground_state": {"method": "r²SCAN", "program": "our DFT code", "energy_above_hull_meV_per_atom": 25, "magnetic_order": "none"}, "notes_on_the_results": {"notes": ["Aligned by the mean electrostatic potential, HSE06's valence-band top lies 0.75 eV below r²SCAN's, and its conduction-band bottom 0.34 eV above r²SCAN's, whose gap is 2.84 eV with the supercell's settings. Unless it is said below, a deep level stays put while those edges move, so its depth changes by that edge's shift.", "The formation energies and levels are from single points in our DFT code with r²SCAN, at the same k-point, on the structures that VASP relaxed: the perfect cell's and the defect's at charges of +2, +1 and 0. The elements' energies are our DFT code's too, as the chemical potentials are. The structures, the spins, the orbitals that decide which states count, the trapped electron's binding and the band masses are VASP's. So are r²SCAN's own gap and band edges above.", "The level (+2/+1) isn't settled: at a charge of +1, the search for a trapped electron found only one that has at most a quarter of its orbital on any one atom, and whose depth this method can't give. Such a carrier can still be a small polaron that one atom shares with its neighbours. By r²SCAN or r²SCAN+rVV10, with the self-interaction taken out, most that we examined had over two thirds of their orbital on seven atoms. It isn't known whether the defect can turn negative.", "At a charge of +2, it has 4 O at 2.30 Å and 3 Sr at 2.77 Å.", "At a charge of 0 it or the atoms near it can rearrange, but the best such structure that was found misses being stable by 0.44 eV where it comes nearest: it has 4 O at 2.34 to 2.39 Å, 2 Sr at 2.73 Å and 2 Ba at 2.81 Å.", "These energies put the crystal 25 meV per atom above its competing phases of other formulas, which is within the functional's error, so it is taken as level with them, which narrows the chemical potentials' range or fixes them. From its element at 0 K, whatever else that would form, it costs 0.49 eV less.", "These further numbers aren't settled. A state at a charge of +1 isn't counted, since a carrier might trap itself more deeply. If it is counted, then by r²SCAN's own states, at +2, +1 and 0, (+1/0) lies 0.11 eV inside the conduction band, and (+2/+1) lies 0.29 eV inside the conduction band. A carrier in a wide orbital is counted from its band edge there, and moves with it from r²SCAN to HSE06. The energy of an electron in a wide orbital depends on the cell. At its one k-point, the perfect crystal's lowest empty level lies 0.41 eV above the conduction-band bottom. At a charge of +1 the search for a trapped electron found one that is bound by 0.31 eV, but only 24% of it lies on its leading atom. The distortion that traps the electron costs 1.03 eV, so that its light would peak at 2.58 eV.", "Whether a charge more negative than +1 is stable isn't known, since that turns on an energy that this method can't give.", "These numbers aren't settled, and are only for information. With the Fermi level at the valence-band top, the formation energy came out at 2.74 eV or less at a charge of +1 and 6.66 eV or less at 0. A bound isn't a run's energy, but that of the next charge with a weakly bound carrier added.", "O₂ is taken as no richer than at 1000 K and 1 bar, and all else is at 0 K. With the Fermi level less than 0.57 eV above the valence-band top its energy is below zero, so it would form until it had pushed the Fermi level back.", "Another form of this crystal is 4 meV per atom lower, so this one may be unstable to a distortion that this supercell can't hold."]}, "run_times": {"this_property": ["Our DFT code, r²SCAN single point (6 atoms, 72 k-points): 7 s on 4 vCPUs (AMD EPYC).", "Our DFT code, HSE06 single point with band energies (6 atoms, 72 k-points, bands at 1 k-point): 9 s on 16 vCPUs (AMD EPYC).", "Our DFT code, r²SCAN single point with band energies (6 atoms, 243 k-points, bands at 4 k-points): 8 s on 4 vCPUs (AMD EPYC).", "Our DFT code, r²SCAN DFPT Γ-point phonons, permittivity and Born charges with their ground state (6 atoms, 135 k-points, further k-points of its own for the field's response): 19 s on 16 vCPUs (AMD EPYC).", "pydefect, finite-size charge corrections, 12 runs: 2 to 3 s each on 4 vCPUs (AMD EPYC), summing to 33 s.", "Our DFT code, r²SCAN single point, 4 runs (1 k-point): from 20 s (54 atoms) to 50 s (55 atoms, spin-polarised, charged cell) on 4 vCPUs (Intel Xeon), summing to 2.1 min.", "Its runs, timed or not, include those on the perfect crystal, and any on an element, but not those behind its hull of competing phases."]}}